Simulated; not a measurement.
{"reaction": "ZrCl3(OiPr) → ZrHCl3 + Me2CO", "what": "β-Hydride elimination from OiPr in trichloro(isopropoxo)zirconium, in the gas", "ligands": {"OiPr": "isopropoxo"}, "about": "Each species is calculated as one uncharged molecule in vacuum, in its lowest form found, whatever its form in a real solid, liquid or vapour. Molecules are chosen to fill series, and some have never been made.", "series": ["β-Hydride elimination from OiPr in MCl3(OiPr), in the gas", "β-Hydride elimination from X in ZrCl3X, in the gas", "β-Hydride elimination from OiPr in Zr(OiPr)Z3, in the gas"], "method": {"program": "The DFT code, in Gaussian basis sets, with all electrons and scalar relativity (X2C).", "structures": "Shapes, conformers and spins were searched with the learned potential OrbMol-v2. The lowest few of each spin were then relaxed in PBE0-D3(BJ), which also gave the harmonic vibrations. That used x2c-TZVPPall on C and H, and the energies' basis on other atoms.", "energies": "Single points on those structures, each with a search for lower electronic states, in x2c-TZVPPall (quadruple zeta from K on) with added diffuse functions, and with no counterpoise correction. Open shells are unrestricted, and so is a singlet where that lowers it. Each species has the spin that is lowest in ωB97M-V, which is the main method. ωB97M(2) is a double hybrid.", "CCSD(T)": "On restricted Hartree–Fock orbitals, in x2c-TZVPPall, plus MP2's change on going to x2c-QZVPPall with added diffuse functions. Hf to Hg instead have cc-pwCVTZ-PP and cc-pwCVQZ-PP, with core potentials. The valence is correlated, with any shells just under it, and the rest is frozen. It isn't extrapolated to a complete basis.", "thermal_terms": "An ideal gas at 1 bar, of rigid rotors with PBE0-D3(BJ)'s unscaled harmonic vibrations. The entropy of modes under about 100 cm⁻¹ is damped by Grimme's formula. Only one conformer counts, so entropies and free energies of floppy molecules are rough. All the methods share these terms, and the spin–orbit shift.", "charges_and_bond_orders": "Intrinsic charges and spin populations come from the DFT code's own form of intrinsic atomic orbitals, and bond orders are Wiberg–Mayer indices in similar orbitals.", "spin_orbit_coupling": "Its shift is that of self-consistent two-component PBE0, in a triple-zeta basis with spin–orbit core potentials on heavy atoms. A light degenerate radical has its first-order lowering instead, and a free F, Cl or Br atom has its hydride's shift plus that lowering (an atom's from the DFT code's built-in PBE atom)."}, "check_against_measurements": "This kind of step is unchecked, as the check had no such case. On 16 measured enthalpies of reductive elimination (of H2, CH4, SiH4 or a halogen, mostly from groups 13 and 14), ωB97M-V is off by a mean of 11 kJ/mol (3.7%), and passes the marks that were set beforehand.", "check_of_the_search": "Of 139 random reactions that were searched again, with 2.5 times the effort and other random starts, 0 of 263 species and 2 of 32 saddles came out over 4 kJ/mol lower. The largest fall in a barrier was 41 kJ/mol (13%). The reaction enthalpies moved by a mean of 0.1 kJ/mol (0.04%). That leaves out 1 whose repeat hadn't ended.", "doubts": ["Some of these results are doubtful; see the notes after them."], "products_less_reactants": {"enthalpy_at_298_K_kJ_per_mol": {"ωB97M-V": 255.6, "PBE0-D3(BJ)": 262.0, "r²SCAN-D4": 260.5, "ωB97M(2)": 264.5, "CCSD(T)": 263.9}, "agreement": "The 5 values agree on its sign. They span 9 kJ/mol, or 3% of ωB97M-V's.", "its_parts_kJ_per_mol": {"ωB97M-V electronic energy": 276.9, "spin–orbit shift": -0.1, "PBE0-D3(BJ) zero-point energy": -22.6, "heating to 298 K": 1.4}, "PBE0-D3(BJ)_entropy_at_298_K_J_per_mol_K": 168, "ωB97M-V_Gibbs_energy_at_1_bar_kJ_per_mol": {"298 K": 206, "500 K": 170, "700 K": 134}, "D3(BJ)_dispersion's_part_of_PBE0's_value_kJ_per_mol": 12.0}, "barrier": {"path": "One step, in the reactant's spin, in which a hydrogen moves from the ligand's β carbon to the centre, through a four-membered ring. No other mechanism was searched, and one may be faster.", "search": "It's the lowest found in 16 tries with the learned potential OrbMol-v2, refined in PBE0-D3(BJ). It was followed downhill to both sides in PBE0-D3(BJ) too. ", "check_against_measurements": "This reaction counts as unchecked, as the check had too few cases like it. A check on 9 measured activation energies (of β-hydride elimination from alkyls of B, Al and Ga, and of the decay of SiH4, Si2H6 and GeH4) missed its marks, as only 5 gave a saddle in PBE0. With ωB97M-V added for such saddles, 9 of the same cases give one, and ωB97M-V is off by a mean of 10 kJ/mol (6.3%), and most on Si2H6, whose saddle lies under its products. Its changes between like molecules are 83% off, and too few are clear for a verdict.", "notes": ["In enthalpy the saddle lies below the separate products, so parting those takes more than this barrier."], "from_the_separate_reactants_to_the_saddle_without_tunnelling": {"enthalpy_at_298_K_kJ_per_mol": {"ωB97M-V": 182.0, "PBE0-D3(BJ)": 190.5, "r²SCAN-D4": 184.5, "ωB97M(2)": 191.9, "CCSD(T)": 193.7}, "agreement": "The 5 values agree on its sign. They span 12 kJ/mol, or 6% of ωB97M-V's.", "its_parts_kJ_per_mol": {"ωB97M-V electronic energy": 199.4, "spin–orbit shift": 0.0, "PBE0-D3(BJ) zero-point energy": -17.9, "heating to 298 K": 0.4}, "PBE0-D3(BJ)_entropy_at_298_K_J_per_mol_K": 0, "ωB97M-V_Gibbs_energy_at_1_bar_kJ_per_mol": {"298 K": 182, "500 K": 182, "700 K": 183}, "D3(BJ)_dispersion's_part_of_PBE0's_value_kJ_per_mol": -2.8}, "saddle_in_PBE0-D3(BJ)": {"imaginary_wavenumber_cm⁻¹": 80, "breaking": [{"bond": "C–H", "length_Å": 2.4, "order": 0.04}, {"bond": "Zr–O", "length_Å": 2.215, "order": 0.37}], "forming": [{"bond": "Zr–H", "length_Å": 1.859, "order": 0.78}], "moving_hydrogen's_intrinsic_charge_e": -0.31, "centre's_intrinsic_charge_e": 1.24, "atoms_Å": "Zr 0.000 0.000 0.000; Cl 2.056 -0.670 -0.932; Cl -1.637 1.131 -1.258; Cl 0.711 1.709 1.432; C -0.367 -3.745 0.758; C -1.280 -2.715 0.196; C -2.708 -2.725 0.608; O -0.880 -1.921 -0.663; H 0.654 -3.580 0.426; H -0.423 -3.732 1.848; H -0.709 -4.731 0.432; H -0.549 -0.871 1.548; H -2.774 -2.653 1.695; H -3.153 -3.683 0.324; H -3.252 -1.908 0.140"}}, "rates": {"method": "Transition-state theory for this one path, with no tunnelling or recrossing. It's capped where the step or its reverse would outrun the collisions of hard spheres 5 Å across. It's the forward rate alone, in the high-pressure limit, so a small molecule at a reactor's pressure can be far slower, and a surface far faster. The rates aren't checked against measurements, and an error of 10 kJ/mol changes one 8-fold at 300 °C. The methods share their entropies, whose error can be tenfold too, and isn't in the spread.", "200 °C": {"log10_of_the_rate_per_s": {"ωB97M-V": -9.5, "PBE0-D3(BJ)": -10.2, "r²SCAN-D4": -10.1, "ωB97M(2)": -10.5, "CCSD(T)": -10.4}, "spread_across_methods_in_powers_of_ten": 1.0, "in_ωB97M-V": {"set_by": "the products' parting", "ΔH_kJ_per_mol": 255, "log10_of_the_prefactor_of_exp(−ΔH/RT)_per_s": 18.6}}, "300 °C": {"log10_of_the_rate_per_s": {"ωB97M-V": -4.6, "PBE0-D3(BJ)": -5.1, "r²SCAN-D4": -5.0, "ωB97M(2)": -5.4, "CCSD(T)": -5.3}, "spread_across_methods_in_powers_of_ten": 0.8, "in_ωB97M-V": {"set_by": "the products' parting", "ΔH_kJ_per_mol": 254, "log10_of_the_prefactor_of_exp(−ΔH/RT)_per_s": 18.6}}, "400 °C": {"log10_of_the_rate_per_s": {"ωB97M-V": -1.1, "PBE0-D3(BJ)": -1.7, "r²SCAN-D4": -1.5, "ωB97M(2)": -1.8, "CCSD(T)": -2.0}, "spread_across_methods_in_powers_of_ten": 0.9, "in_ωB97M-V": {"set_by": "the products' parting", "ΔH_kJ_per_mol": 254, "log10_of_the_prefactor_of_exp(−ΔH/RT)_per_s": 18.6}}}, "species": [{"species": "ZrCl3(OiPr)", "name": "trichloro(isopropoxo)zirconium", "formula": "C3H7Cl3OZr", "spin": "singlet", "starts_relaxed": {"by the learned potential": 24, "by DFT, until clearly higher": 2}, "in_PBE0-D3(BJ)": {"bonds_to_the_centre": [{"ligand": "Cl", "count": 3, "distances_Å": {"Zr–Cl": 2.345}, "bond_order": 0.97, "relaxed_force_constant_N_per_m": 228, "ligand's_intrinsic_charge_e": -0.38}, {"ligand": "OiPr", "count": 1, "distances_Å": {"Zr–O": 1.859}, "bond_order": 1.2, "relaxed_force_constant_N_per_m": 468, "ligand's_intrinsic_charge_e": -0.22}], "angles_degrees": {"Cl–Zr–Cl": [111], "Cl–Zr–O": [108]}, "centre's_charge_e": {"intrinsic": 1.36, "Bader": 2.45}, "dipole_moment_D": 3.9, "highest_filled_level_eV": -8.98, "orbital_gap_eV": 7.21, "zero_point_energy_kJ_per_mol": 267.3, "entropy_at_298_K_J_per_mol_K": 473, "strongest_harmonic_infrared_bands_[cm⁻¹,km/mol]": [[411, 216], [446, 54], [1059, 176], [1171, 389], [1195, 110]], "atoms_Å": "Zr 0.000 0.000 0.000; Cl 2.088 0.769 0.742; Cl 0.042 -0.443 -2.302; Cl -1.694 1.538 0.516; C -0.426 -3.951 0.524; C -0.765 -2.821 1.471; C -2.235 -2.763 1.825; O -0.384 -1.592 0.879; H 0.637 -3.950 0.284; H -0.676 -4.910 0.979; H -0.992 -3.850 -0.404; H -0.171 -2.919 2.386; H -2.534 -3.678 2.338; H -2.839 -2.661 0.921; H -2.443 -1.916 2.479"}}, {"species": "ZrHCl3", "name": "trichlorohydridozirconium", "formula": "HCl3Zr", "spin": "singlet", "starts_relaxed": {"by the learned potential": 16, "by DFT, until clearly higher": 3}, "in_PBE0-D3(BJ)": {"bonds_to_the_centre": [{"ligand": "H", "count": 1, "distances_Å": {"Zr–H": 1.824}, "bond_order": 0.87, "relaxed_force_constant_N_per_m": 175, "ligand's_intrinsic_charge_e": -0.27}, {"ligand": "Cl", "count": 3, "distances_Å": {"Zr–Cl": 2.316}, "bond_order": 1.07, "relaxed_force_constant_N_per_m": 245, "ligand's_intrinsic_charge_e": -0.32}], "angles_degrees": {"Cl–Zr–Cl": [113, 114], "Cl–Zr–H": [105]}, "centre's_charge_e": {"intrinsic": 1.24, "Bader": 2.3}, "dipole_moment_D": 0.15, "highest_filled_level_eV": -9.16, "orbital_gap_eV": 6.48, "zero_point_energy_kJ_per_mol": 25.2, "entropy_at_298_K_J_per_mol_K": 346, "strongest_harmonic_infrared_bands_[cm⁻¹,km/mol]": [[384, 12], [397, 59], [504, 295], [1745, 245]], "atoms_Å": "Zr 0.000 0.000 0.000; H 0.435 -1.769 0.099; Cl 0.145 0.534 -2.249; Cl 1.575 1.089 1.302; Cl -2.151 0.147 0.848"}}, {"species": "Me2CO", "name": "acetone", "formula": "C3H6O", "smiles": "CC(C)=O", "spin": "singlet"}], "notes_on_the_results": {"doubts": ["In PBE0-D3(BJ), the saddle keeps 1 stray imaginary mode, of up to 54i cm⁻¹, which pushing the atoms that way didn't remove."]}, "run_times": ["search over shapes, conformers and spins, with the learned potential OrbMol-v2, 3 runs (5 to 15 atoms): 17 to 58 s each on 4 vCPUs (AMD EPYC, Intel Xeon).", "PBE0-D3(BJ) relaxations and vibrations, in the DFT code (15 atoms): 312 s on 8 vCPUs (AMD EPYC).", "single points in four functionals, with PBE0's charges and bond orders, in the DFT code, 2 runs (15 atoms): 137 to 162 s each on 8 vCPUs (AMD EPYC).", "PBE0-D3(BJ) relaxations and vibrations, in the DFT code, 2 runs (5 to 10 atoms): 15 to 275 s each on 4 vCPUs (AMD EPYC).", "single points in four functionals, with PBE0's charges and bond orders, in the DFT code, 2 runs (5 to 10 atoms): 29 to 81 s each on 4 vCPUs (AMD EPYC).", "PBE0 single points without and with spin–orbit coupling, in the DFT code, 2 runs (15 atoms): 16 to 19 s each on 8 vCPUs (AMD EPYC).", "CCSD(T) in a triple-zeta basis, and MP2 in a quadruple-zeta one, in the DFT code, 2 runs (15 atoms): 299 to 389 s each on 16 vCPUs (AMD EPYC).", "PBE0 single points without and with spin–orbit coupling, in the DFT code, 2 runs (5 to 10 atoms): 5 to 7 s each on 4 vCPUs (AMD EPYC).", "CCSD(T) in a triple-zeta basis, and MP2 in a quadruple-zeta one, in the DFT code, 2 runs (5 to 10 atoms): 11 to 27 s each on 8 vCPUs (AMD EPYC).", "search for the saddle point, with the learned potential OrbMol-v2 (15 atoms): 281 s on 4 vCPUs (AMD EPYC).", "PBE0-D3(BJ) saddle search and vibrations, in the DFT code (15 atoms): 778 s on 8 vCPUs (AMD EPYC)."]}